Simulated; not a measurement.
{"material": "amorphous Zr₆₉Si₃₁ oxide", "family": "amorphous high-κ oxides", "design": {"base": "Zr", "second": "Si", "second_percent": 31, "third": null, "third_percent": 0, "fourth": null, "fourth_percent": 0, "nitrogen": 0}, "nominal_atomic_percent": {"O": 66.67, "Si": 10.33, "Zr": 23.0}, "method": "One cell of this glass, which learned potentials quenched from the melt and DFT then relaxed. One cell's values scatter about the glass's. Springs kept the hot anions from pairing. So fast a quench leaves more disorder than a real glass has, and the composition may really crystallise or unmix. VASP then calculated the cells in r²SCAN+rVV10 at one k-point, without spin. A cell counts as relaxed if no force is over 0.15 eV/Å. A learned potential proposes how the ions follow a strain or a field, and directions in which it slides are pinned. That can leave one cell's modulus a fifth too high. The moduli are Voigt's averages, an upper bound. Neighbours are counted within 1.32 times the cation's usual distance to its three nearest anions, and their means are over the cations. The mean bond length averages each kind of bond's median. The formation energy is from the elements' crystals and molecules, whose runs had their own cutoff and k-meshes, with no correction. The electrons' responses are plain r²SCAN's. The spectrum is of independent electrons on a finer mesh, with the empty bands raised by HSE06's shift. Tauc's line is fitted where α is 30,000 to 200,000 per cm, and no gap is given where it ends well below the cells' lowest transitions. The index is at 633 nm, from ε∞ in a finite field, with that spectrum's dispersion.", "check_against_measurements": {"summary": "Against measurements on dense films and bulk glasses of oxides and oxynitrides, this method's mean error, and its root-mean-square error in a change, were: density 1% low and 5% (45 cases); Young's modulus 18% low and 21% (29 cases); index 1% high and 3% (34 cases); dielectric constant κ 3% low and 37% (76 cases); Tauc gap 13% low and 23% (31 cases, and 1 with no value). Over amorphous materials of all sorts, they were 1% high and 2% for 50 bond lengths, and 1% high and 13% for 53 coordination numbers. No formation energy or thermal conductivity was compared.", "properties": {"density": {"bar": "met", "least_change_taken_as_resolved": "12%"}, "Young's modulus": {"bar": "missed, with an error in a change of 21% (23% among films), against a bar of 11% and 64% for predicting no change", "least_change_taken_as_resolved": "26%"}, "refractive index": {"bar": "missed, with an error in a change of 4.1% among films, against a bar of 3.5% and 19% for predicting no change", "least_change_taken_as_resolved": "7%"}, "dielectric constant κ": {"bar": "missed, with an error in a change of 37% (45% among films), against a bar of 15% and 90% for predicting no change", "least_change_taken_as_resolved": "57%"}, "Tauc gap": {"bar": "missed, with an error in a change of 23%, against a bar of 9% and 39% for predicting no change", "least_change_taken_as_resolved": "26%"}, "mean bond length": {"bar": "missed, with an error in a change of 2.7% among films, against a bar of 2% and 22% for predicting no change", "least_change_taken_as_resolved": "4%"}, "mean coordination number": {"bar": "missed, with an error in a change of 13% (15% among films), against a bar of 10% and 69% for predicting no change", "least_change_taken_as_resolved": "17%"}}}, "known_limit": "In the comparison with measurements, five of nine films with much La or Zr had a calculated κ of 1.6 to 1.8 times the measured one, though two of LaLuO₃ had a third too little. So a rise in κ that comes from adding either may not be real.", "atoms_in_the_cell": {"O": 66, "Si": 10, "Zr": 23}, "density_g_per_cm3": 4.725, "youngs_modulus_gpa": 127.342, "mean_coordination": 5.879, "mean_bond_length_angstrom": 2.035, "formation_energy_ev_per_atom": -3.445, "bulk_modulus_gpa": 102.044, "shear_modulus_gpa": 49.281, "failures": [], "structure_from_the_learned_potential": {"cubic_cell_side_angstrom": 10.693, "positions_angstrom": {"O": [[0.875, 10.487, 2.697], [4.201, 3.623, 6.477], [3.935, 0.269, 2.384], [0.697, 6.837, 5.728], [5.305, 9.399, 4.143], [1.787, 3.008, 8.901], [5.141, 3.884, 3.703], [6.579, 1.63, 6.857], [9.904, 1.745, 4.965], [0.552, 0.784, 10.205], [6.214, 5.962, 2.485], [3.038, 7.761, 6.739], [8.835, 7.392, 9.994], [10.048, 2.005, 8.273], [9.528, 3.315, 0.061], [10.517, 4.334, 5.757], [3.998, 8.218, 1.852], [5.048, 10.169, 7.187], [8.66, 10.204, 0.46], [3.457, 2.754, 1.881], [10.426, 8.006, 8.008], [8.392, 0.036, 8.599], [4.51, 5.917, 8.065], [4.239, 1.342, 5.258], [8.774, 5.666, 1.479], [6.594, 3.274, 1.193], [6.621, 8.395, 0.577], [1.336, 7.922, 10.676], [3.647, 8.207, 9.764], [8.189, 7.772, 4.926], [4.743, 1.131, 0.028], [8.282, 9.905, 3.168], [1.705, 7.959, 3.119], [2.543, 5.134, 10.065], [10.049, 8.284, 2.095], [6.447, 0.251, 1.673], [2.719, 10.191, 0.264], [6.87, 7.909, 8.158], [8.025, 10.27, 5.694], [7.291, 2.109, 9.631], [6.426, 1.604, 4.013], [8.085, 3.788, 3.97], [10.357, 9.262, 4.543], [6.207, 5.169, 5.862], [3.515, 5.289, 2.187], [1.171, 2.811, 1.109], [1.799, 2.009, 3.538], [5.412, 7.542, 6.195], [0.192, 0.013, 6.739], [10.369, 3.722, 3.291], [0.98, 5.422, 1.361], [2.233, 9.717, 5.075], [3.657, 1.619, 7.963], [2.138, 4.902, 4.57], [10.569, 5.748, 9.539], [2.166, 5.113, 7.068], [8.401, 3.132, 6.17], [4.295, 6.541, 4.156], [1.887, 9.688, 8.474], [4.951, 6.129, 0.085], [8.727, 6.02, 7.567], [1.882, 1.946, 6.273], [8.771, 1.552, 1.773], [5.182, 3.33, 9.422], [7.251, 4.908, 9.966], [5.747, 9.881, 9.52]], "Si": [[9.653, 6.744, 8.631], [1.124, 5.278, 5.805], [2.232, 9.048, 9.926], [3.488, 2.14, 6.399], [9.531, 3.403, 4.828], [6.609, 3.481, 10.226], [4.872, 5.382, 3.111], [8.676, 9.251, 4.583], [0.457, 8.937, 3.052], [8.041, 0.1, 1.868]], "Zr": [[9.288, 1.327, 10.176], [6.474, 3.216, 5.345], [10.331, 6.82, 0.82], [2.169, 1.066, 1.55], [3.541, 4.227, 8.625], [0.739, 4.012, 10.247], [5.483, 1.114, 8.827], [3.173, 6.618, 0.645], [7.284, 6.769, 6.398], [4.039, 5.857, 6.126], [1.872, 3.946, 2.757], [6.828, 6.374, 0.639], [8.819, 1.224, 6.845], [8.768, 3.682, 1.989], [1.153, 8.569, 6.61], [4.888, 9.811, 0.812], [1.218, 1.079, 8.265], [5.234, 1.986, 2.297], [1.014, 0.685, 4.782], [4.81, 8.325, 7.951], [5.845, 0.069, 5.398], [3.589, 8.496, 3.847], [7.683, 9.113, 9.603]]}}, "structure_relaxed_by_dft": {"cubic_cell_side_angstrom": 10.648, "positions_angstrom": {"O": [[0.839, 10.477, 2.652], [4.096, 3.676, 6.793], [3.864, 0.309, 2.331], [0.617, 6.856, 5.604], [5.243, 9.456, 4.049], [2.033, 2.985, 8.843], [5.086, 3.813, 3.683], [6.648, 1.569, 6.878], [9.85, 1.773, 4.966], [0.652, 0.865, 10.215], [6.142, 5.878, 2.394], [3.044, 7.772, 6.37], [8.795, 7.378, 9.884], [10.125, 2.105, 8.326], [9.411, 3.252, 0.056], [10.478, 4.337, 5.779], [3.996, 8.103, 1.889], [5.076, 10.107, 7.061], [8.612, 10.076, 0.489], [3.427, 2.773, 1.77], [10.473, 7.928, 7.974], [8.495, 10.628, 8.591], [4.514, 6.107, 7.987], [4.461, 1.619, 5.347], [8.632, 5.601, 1.401], [6.593, 3.267, 1.127], [6.51, 8.225, 0.498], [1.263, 7.924, 0.018], [3.595, 8.069, 9.737], [8.194, 7.708, 4.908], [4.797, 1.118, 0.046], [8.243, 9.832, 3.202], [1.78, 8.004, 3.152], [2.266, 5.172, 10.108], [10.011, 8.212, 2.163], [6.402, 0.157, 1.672], [2.738, 10.142, 0.217], [6.822, 7.851, 8.087], [8.055, 10.218, 5.717], [7.317, 2.006, 9.562], [6.471, 1.566, 3.927], [8.021, 3.786, 3.978], [10.367, 9.254, 4.564], [6.107, 5.086, 5.851], [3.463, 5.254, 2.215], [1.116, 2.956, 1.065], [1.784, 2.041, 3.459], [5.415, 7.558, 6.069], [0.213, 0.069, 6.743], [10.303, 3.758, 3.303], [0.992, 5.632, 1.583], [2.256, 9.812, 5.069], [3.578, 1.323, 7.897], [2.187, 4.881, 4.658], [10.453, 5.66, 9.517], [2.09, 5.29, 7.145], [8.361, 3.152, 6.192], [4.322, 6.452, 4.157], [1.925, 9.595, 8.398], [4.712, 5.771, 10.597], [8.717, 6.002, 7.473], [1.907, 1.988, 6.208], [8.733, 1.494, 1.77], [5.197, 3.226, 9.317], [7.201, 4.844, 9.764], [5.662, 9.78, 9.446]], "Si": [[9.627, 6.694, 8.573], [1.103, 5.321, 5.832], [2.219, 8.974, 9.872], [3.492, 2.193, 6.489], [9.471, 3.433, 4.842], [6.635, 3.391, 10.108], [4.84, 5.311, 3.097], [8.684, 9.19, 4.604], [0.49, 8.925, 3.04], [7.991, 0.046, 1.889]], "Zr": [[9.273, 1.247, 10.185], [6.424, 3.141, 5.323], [10.202, 6.765, 0.845], [2.119, 1.125, 1.464], [3.676, 4.533, 8.895], [0.641, 3.835, 9.959], [5.436, 1.062, 8.758], [2.977, 6.618, 0.773], [7.222, 6.689, 6.335], [3.965, 5.766, 6.071], [1.837, 3.99, 2.744], [6.631, 6.215, 0.516], [8.851, 1.261, 6.886], [8.714, 3.649, 1.985], [1.106, 8.561, 6.515], [4.827, 9.689, 0.841], [1.355, 1.071, 8.22], [5.181, 1.947, 2.209], [1.01, 0.757, 4.733], [4.775, 8.29, 7.856], [5.928, 0.077, 5.336], [3.586, 8.429, 4.066], [7.616, 9.043, 9.542]]}}, "run_times": ["melt and quench on the learned potential PET-MAD-S 1.6 (with VASP's single points, to correct its pressure), 6 runs (99 to 102 atoms): 3,960 to 11,798 s each on 4 vCPUs (AMD EPYC, Intel Xeon).", "r²SCAN+rVV10 relaxation in VASP, 6 runs (99 to 102 atoms): 288 to 762 s each on 16 vCPUs (AMD EPYC, Intel Xeon).", "r²SCAN response to a field in VASP, 4 runs (99 to 102 atoms): 1,722 to 2,469 s each on 16 vCPUs (AMD EPYC).", "r²SCAN+rVV10 force constants in VASP, 4 runs (99 to 102 atoms): 417 to 698 s each on 16 vCPUs (AMD EPYC, Intel Xeon).", "r²SCAN+rVV10 elastic constants in VASP, 6 runs (99 to 102 atoms): 712 to 1,103 s each on 16 vCPUs (AMD EPYC).", "HSE06 levels in VASP, 4 runs (99 to 102 atoms): 125 to 308 s each on 16 vCPUs (AMD EPYC, Intel Xeon).", "r²SCAN optical spectrum in VASP, 4 runs (99 to 102 atoms): 603 to 922 s each on 16 vCPUs (AMD EPYC)."]}